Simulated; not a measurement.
{"reaction": "[Ru(OH)₄(H₂O)₂] + H⁺ + e⁻ ⇌ [Ru(OH)₃(H₂O)₃]", "what": "Reduction of Ru(IV) with only water's ligands, at a net charge of 0, to Ru(III), with a proton for each electron", "about": "An equilibrium in water at 25 °C and infinite dilution, of the sort that decides what wet etches, cleans and polishes dissolve and keep in solution. A complex here has one central atom, and is given in its lowest form found, with whatever number of bound waters that has. Ions and ligands are crossed to fill series, so many of these species would really precipitate, polymerise or react further, or form too slowly to be seen, and none of that is considered.", "series": ["Reduction of M(IV) with only water's ligands, at a net charge of 0, to M(III), with a proton for each electron", "Reduction of Ru(IV) with only water's ligands, at a net charge of q, to Ru(III), with a proton for each electron"], "method": {"solvent": "There are two models of the water, both inside a continuum. The fuller one gives each solute 12 explicit outer waters, beyond any that are bound to its centre. The other has no outer waters. The continuum has no hydrogen bonds, and hydrates small or highly charged ions too weakly, so without outer waters a reaction that neutralises charge is often too favourable by many powers of ten.", "structures": "The learned potential OrbMol-v2, with a cheap continuum and corrections from DFT, searched the number of bound waters, the donors, the protons' places, the shape and the conformation. The lowest forms were then relaxed in B3LYP-D4 by PySCF, in C-PCM water with SMD's radii, with def2-SVP on H to F, def2-TZVP on heavier atoms (less the main groups' f functions), and diffuse functions on N, chalcogens and halogens. They were ranked by their free energy in ωB97M-V, the main method, less 8 kJ/mol for each bound water, which is our estimate of its gain from outer waters. The lowest was given outer waters, as were any close second and any likely form with one or two more bound waters, which may last only among outer ones. The lowest of those was then taken, by that method and the potential's vibrations, or by DFT's own where those were in doubt. It's used in every method. The model with no outer waters uses the form from which that cluster was begun, which needn't be its own lowest. Except under its clusters, a species is described below as it is with no outer waters.", "outer_waters": "The learned potential searched about 250 arrangements of the outer waters on that form, and B3LYP-D4 relaxed the whole of the likeliest cluster in which the solute keeps its protons and ligands. Its vibrations are from one-sided differences of DFT's forces, less the potential's estimate of their anharmonic error. A solute X has the chemical potential of X(H₂O)₁₂, less that of (H₂O)₁₂ at a twelfth of the liquid's concentration. One minimum so stands for the liquid's many arrangements. Bound waters may come off as it relaxes, which leaves more than 12 outer ones, and those further ones are subtracted at water's own chemical potential. The solute's conformation isn't searched again among the waters, so it may keep an inner hydrogen bond that they would really open. A free ligand, or an ion with only water's ligands, usually has the mean of two or three independent searches. Any CCSD(T) value with outer waters is ωB97M-V's, plus what CCSD(T) changes in the reaction without them, in which each proton is for this counted as H₃O⁺ less H₂O. There is none if a species has another form among the waters.", "free_energies": "All methods share the terms for nuclear motion: a rigid rotor with B3LYP-D4's unscaled harmonic vibrations, from differences of its forces, with Grimme's free-rotor entropy for modes under about 100 cm⁻¹. Small imaginary wavenumbers, which waters' nearly free turns often give, count as real. The terms include the spin's multiplicity and the symmetry number, which for a complex and its clusters is that of its donors on the nearest ideal polyhedron, halved if it's chiral and its ligand isn't. A linear complex has the whole molecule's, if that is larger. Other forms, conformers and orbital degeneracy aren't counted. Solutes are at 1 mol/L, and water is the pure liquid.", "energies": "Final energies are single points by PySCF, in the def2-TZVPD basis with density fitting, in SMD's continuum of water at 25 °C, with SMD18's radii for Br and I and at least 2 Å for each metal. Elements past Kr have def2's scalar-relativistic core potentials, and there is no other relativity, no spin–orbit coupling and no counterpoise correction. The second continuum is C-PCM, with 1.2 times the van der Waals radii (1.32 Å for H, and at least 2.4 Å for metals) and no surface tensions. The values in a vacuum are on the same structures. There most ions with two or more negative charges don't bind their last electrons, which only the basis holds in. Open shells are unrestricted. Several fillings of the centre's open shell were tried where its levels lie close. ", "water": "With outer waters, a water molecule's chemical potential is the step from (H₂O)₁₂ to (H₂O)₁₃, by the means of about 16 searches of each. Without them, it's that of one molecule in the continuum, at 55.34 mol/L.", "electrons": "The electron is at the standard hydrogen electrode, with H₂ gas at 1 bar calculated in the same method.", "properties": "Charges, spins and Wiberg's bond orders are of ωB97M-V's orbitals in SMD, in intrinsic atomic orbitals that are built on the free atoms' Hartree–Fock orbitals. The frontier levels are that calculation's too, where the lowest empty one is often a diffuse state, and the dipole is about the centre of mass.", "tests": "Of 464 species that were searched again with twice the starts, 13 came out over 14 kJ/mol lower with outer waters, which is 2.5 powers of ten in a constant, and 13 as much higher. The largest fall was 25 kJ/mol. Of 925 searches of outer waters on ions that had several, 1 ended over 25 kJ/mol above their middle one, or the lower of two. Such a stray is left out, but wouldn't be noticed in a complex with a ligand, which nearly always has only one. In 189 reactions with no outer waters, ωB97M-V/def2-QZVPPD was 2.9 kJ/mol from the main method on average (4.2% of their free energies' mean size). In 189 reactions with no outer waters, ωB97M-V by Psi4 was 0.9 kJ/mol from the main method on average (1.3% of their free energies' mean size).", "runs": "The runs below include those on rival forms, whose warnings needn't apply to the forms that are used."}, "results": [{"model": "with 12 outer waters", "equation": "[Ru(OH)₄(H₂O)₂] + H⁺ + e⁻ ⇌ [Ru(OH)₃(H₂O)₃]", "known_error": "Against 76 potentials that were measured, or follow from measured constants, ωB97M-V's values with 12 outer waters were 0.20 V off on average (34% of their mean size), with a mean error of +0.12. The other methods' average misses were: PBE0-D3(BJ) 0.19, r²SCAN-D4 0.31, CCSD(T) 0.08 (on 12). Between like-charged cases that differ only in the ion or the ligand, the 104 changes were off by 35% of their measured mean size, and 96% of the 83 of 0.2 V or more had the right sign. Within one oxidation state, the 46 changes were off by 14% of their measured mean size, and 100% of the 35 of 0.2 V or more had the right sign. The check of ωB97M-V, whose marks were 0.3 V, 50% and 85%, was passed. For the 4 with this case's charges, the mean error was +0.08. For the 47 with only water's ligands, the mean error was +0.14, with a standard deviation of 0.27. Too few have this ion to give an error for those.", "scatter": "Independent searches of one solute's outer waters scatter by about 6 kJ/mol, which here is a standard deviation of about 0.05 in the value.", "standard potential against the hydrogen electrode, in V": {"ωB97M-V": 0.81, "PBE0-D3(BJ)": 0.53, "r²SCAN-D4": 0.1}, "agreement": "The 3 methods agree in sign, and span 0.71, or 88% of ωB97M-V's value. They share the structures and the model of the water, whose errors aren't in that spread."}, {"model": "with no outer waters", "equation": "[Ru(OH)₄(H₂O)₂] + H⁺ + e⁻ ⇌ [Ru(OH)₃(H₂O)₃]", "known_error": "Against 76 potentials that were measured, or follow from measured constants, ωB97M-V's values with no outer waters were 0.47 V off on average (83% of their mean size), with a mean error of +0.43. The other methods' average misses were: PBE0-D3(BJ) 0.36, r²SCAN-D4 0.27, LC-ωPBE-D3(BJ) 0.44, CCSD(T) 0.29 (on 12). Between like-charged cases that differ only in the ion or the ligand, the 104 changes were off by 29% of their measured mean size, and 99% of the 83 of 0.2 V or more had the right sign. Within one oxidation state, the 46 changes were off by 18% of their measured mean size, and 100% of the 35 of 0.2 V or more had the right sign. The check of ωB97M-V, whose marks were 0.3 V, 50% and 85%, was missed. For the 4 with this case's charges, the mean error was +0.25. For the 47 with only water's ligands, the mean error was +0.43, with a standard deviation of 0.37. Too few have this ion to give an error for those.", "standard potential against the hydrogen electrode, in V": {"ωB97M-V": 0.75, "PBE0-D3(BJ)": 0.47, "r²SCAN-D4": 0.02, "LC-ωPBE-D3(BJ)": 0.67}, "agreement": "The 4 methods agree in sign, and span 0.73, or 97% of ωB97M-V's value. They share the structures and the model of the water, whose errors aren't in that spread.", "in_another_continuum": {"ωB97M-V in C-PCM": 0.68}}], "change_per_unit_of_pH_V": -0.059, "free_energy's_parts_kJ_per_mol, with H₂ as the reductant": {"ωB97M-V energy in a vacuum": -83.1, "ωB97M-V SMD solvation": -12.9, "B3LYP-D4 nuclear motion, with spin and symmetry": 23.9, "total with no outer waters": -72.0, "ωB97M-V change to the model with outer waters": -6.3, "total with 12 outer waters": -78.3}, "species": [{"species": "[Ru(OH)₄(H₂O)₂]", "spin": "triplet", "spins_tried": ["triplet", "singlet"], "ωB97M-V_⟨S²⟩": 2.009, "coordination_number": 6, "shape": "octahedral", "opposite_each_other": ["H₂O and OH", "H₂O and OH", "OH and OH"], "bonds_to_the_centre": [{"donor": "OH", "B3LYP-D4_lengths_Å": [1.929, 1.934, 1.95, 1.952], "ωB97M-V_bond_orders": [0.72, 0.7, 0.64, 0.62]}, {"donor": "H₂O", "B3LYP-D4_lengths_Å": [2.162, 2.179], "ωB97M-V_bond_orders": [0.24, 0.23]}], "ωB97M-V_charges_e": {"Ru": 1.66, "OH, on average": -0.5, "H₂O, on average": 0.17}, "ωB97M-V_spin_on_the_centre": 1.62, "most_positive_proton": {"on": "O", "ωB97M-V_charge_e": 0.441, "B3LYP-D4_bond_length_Å": 0.972}, "ωB97M-V_levels_eV": {"highest filled": -9.593, "lowest empty": -0.676}, "ωB97M-V_dipole_D": 7.55, "ωB97M-V_SMD_solvation_energy_kJ_per_mol": -168.4, "B3LYP-D4_zero_point_energy_kJ_per_mol": 272.6, "symmetry_number": 2, "searched": {"relaxations by the learned potential": 660, "constitutions ranked by DFT": 35, "forms that DFT began to relax": 18}, "other_forms": [{"form": "[Ru(OH)₄(H₂O)]", "spin": "singlet", "shape": "trigonal bipyramidal", "donors": {"OH": 4, "H₂O": 1}, "free_energy_above_it_with_no_outer_waters_kJ_per_mol": {"ωB97M-V": -3.7, "PBE0-D3(BJ)": -0.7, "r²SCAN-D4": 13.5, "LC-ωPBE-D3(BJ)": 5.0}}, {"form": "[Ru(OH)₄(H₂O)₂]", "spin": "singlet", "shape": "octahedral", "donors": {"OH": 4, "H₂O": 2}, "free_energy_above_it_with_no_outer_waters_kJ_per_mol": {"ωB97M-V": 23.1, "PBE0-D3(BJ)": 33.4, "r²SCAN-D4": 35.5, "LC-ωPBE-D3(BJ)": 38.4}}], "B3LYP-D4_harmonic_wavenumbers_cm⁻¹": "72 144 150 158 173 186 194 210 220 242 244 259 278 344 345 358 391 517 525 532 569 582 614 705 723 782 794 969 1042 1583 1586 3720 3729 3736 3755 3768 3769 3794 3803", "B3LYP-D4_atoms_Å": "Ru 0.000 0.000 0.000; O 0.219 -0.284 -1.901; O -0.258 0.509 2.085; O 1.196 -1.443 0.544; O -1.458 1.264 -0.281; O 1.433 1.289 -0.080; O -1.536 -1.532 0.205; H -0.392 -0.972 -2.211; H -1.162 -2.372 0.525; H -0.619 -0.210 2.632; H 1.730 1.373 -1.003; H -1.634 1.404 -1.226; H 0.565 0.786 2.522; H 2.129 -1.179 0.498; H -1.985 -1.751 -0.630", "forms_compared_with_outer_waters": {"about": "Each is from its own search, and as DFT left it. Their free energies are by ωB97M-V and the learned potential's vibrations, and are unsure by about 10 kJ/mol. ", "forms": [{"form": "[Ru(OH)₄(H₂O)₂]", "spin": "triplet", "shape": "octahedral", "donors": {"OH": 4, "H₂O": 2}, "free_energy_kJ_per_mol": 0}, {"form": "[Ru(OH)₄(H₂O)]", "spin": "singlet", "shape": "trigonal bipyramidal", "donors": {"OH": 4, "H₂O": 1}, "free_energy_kJ_per_mol": 35}]}, "its_clusters_with_outer_waters": [{"hydrogen_bonds_given_to_the_outer_waters": 7, "hydrogen_bonds_taken_from_them": 6, "ωB97M-V_charge_on_them_e": -0.02, "B3LYP-D4_bonds_to_the_centre_Å": {"OH": [1.943, 1.949, 1.969, 1.976], "H₂O": [2.1, 2.101]}, "ωB97M-V_chemical_potential_less_that_with_no_outer_waters_kJ_per_mol": -36.6}, {"hydrogen_bonds_given_to_the_outer_waters": 7, "hydrogen_bonds_taken_from_them": 7, "ωB97M-V_charge_on_them_e": -0.07, "B3LYP-D4_bonds_to_the_centre_Å": {"OH": [1.931, 1.963, 1.969, 1.979], "H₂O": [2.084, 2.101]}, "ωB97M-V_chemical_potential_less_that_with_no_outer_waters_kJ_per_mol": -42.4}], "the_first_cluster's_B3LYP-D4_atoms_Å": "Ru 0.000 0.000 0.000; O 0.025 0.120 -1.965; O -0.073 -0.010 2.100; O 1.621 -1.126 0.082; O -1.697 0.956 0.061; O 1.072 1.615 0.137; O -1.043 -1.820 -0.095; H -0.517 -0.596 -2.357; H -1.762 -1.992 0.575; H -0.141 -0.917 2.535; H 1.377 1.969 -0.725; H -1.785 1.623 -0.642; H 0.696 0.477 2.493; H 2.374 -0.624 0.434; H -1.377 -2.039 -1.003; O 2.085 1.543 2.588; H 1.903 2.355 3.085; H 1.853 1.750 1.644; O 1.388 -3.530 1.379; H 0.933 -4.121 0.735; H 1.500 -2.675 0.896; O 0.640 -3.907 -2.863; H 0.885 -4.435 -3.638; H 1.412 -3.296 -2.682; O 2.254 0.330 -3.391; H 2.004 0.316 -4.327; H 1.394 0.241 -2.887; O 1.878 2.947 -2.313; H 2.159 2.134 -2.783; H 0.919 3.007 -2.510; O -1.439 -2.194 -2.697; H -2.237 -2.423 -3.196; H -0.758 -2.886 -2.900; O -3.532 0.392 1.921; H -2.899 0.675 1.206; H -4.414 0.621 1.591; O -2.843 -2.204 1.826; H -3.219 -1.285 1.913; H -3.593 -2.796 1.666; O -0.376 -2.410 3.133; H -1.282 -2.527 2.777; H 0.217 -2.922 2.525; O 2.607 -2.223 -2.190; H 2.622 -1.431 -2.768; H 2.245 -1.863 -1.339; O 0.099 -5.175 -0.471; H -0.858 -5.089 -0.344; H 0.273 -4.762 -1.351; O -0.930 2.565 -2.519; H -1.437 2.599 -3.343; H -0.630 1.621 -2.428"}, {"species": "[Ru(OH)₃(H₂O)₃]", "spin": "doublet", "spins_tried": ["doublet"], "ωB97M-V_⟨S²⟩": 0.753, "coordination_number": 6, "shape": "octahedral", "opposite_each_other": ["H₂O and OH", "H₂O and OH", "H₂O and OH"], "bonds_to_the_centre": [{"donor": "OH", "B3LYP-D4_lengths_Å": [1.953, 1.953, 2.038], "ωB97M-V_bond_orders": [0.66, 0.66, 0.49]}, {"donor": "H₂O", "B3LYP-D4_lengths_Å": [2.167, 2.167, 2.194], "ωB97M-V_bond_orders": [0.24, 0.24, 0.23]}], "ωB97M-V_charges_e": {"Ru": 1.3, "H₂O, on average": 0.15, "OH, on average": -0.58}, "ωB97M-V_spin_on_the_centre": 0.87, "most_positive_proton": {"on": "O", "ωB97M-V_charge_e": 0.436, "B3LYP-D4_bond_length_Å": 0.971}, "ωB97M-V_levels_eV": {"highest filled": -8.108, "lowest empty": 0.448}, "ωB97M-V_dipole_D": 6.77, "ωB97M-V_SMD_solvation_energy_kJ_per_mol": -181.3, "B3LYP-D4_zero_point_energy_kJ_per_mol": 299.2, "symmetry_number": 3, "searched": {"relaxations by the learned potential": 396, "constitutions ranked by DFT": 13, "forms that DFT began to relax": 18}, "B3LYP-D4_harmonic_wavenumbers_cm⁻¹": "10i 66 107 114 136 151 166 172 184 191 212 222 230 310 323 340 344 371 480 487 501 531 542 579 642 646 664 841 905 934 1583 1586 1593 3730 3732 3732 3738 3740 3778 3800 3808 3809", "B3LYP-D4_atoms_Å": "Ru 0.000 0.000 0.000; O -1.678 1.144 0.754; O 0.803 -0.217 2.030; O -0.997 -1.656 0.282; O 1.619 -0.856 -0.679; O 0.940 1.942 -0.203; O -0.761 0.274 -1.870; H 1.806 2.041 0.225; H 0.351 -0.926 2.518; H -1.517 -1.858 -0.512; H -2.024 0.868 1.619; H -0.732 -0.565 -2.354; H 1.565 -0.917 -1.646; H 1.072 2.202 -1.131; H 1.739 -0.480 2.022; H -2.441 1.139 0.150", "its_clusters_with_outer_waters": [{"hydrogen_bonds_given_to_the_outer_waters": 9, "hydrogen_bonds_taken_from_them": 5, "ωB97M-V_charge_on_them_e": -0.01, "B3LYP-D4_bonds_to_the_centre_Å": {"OH": [1.974, 1.992, 2.082], "H₂O": [2.119, 2.128, 2.154]}, "ωB97M-V_chemical_potential_less_that_with_no_outer_waters_kJ_per_mol": -40.0}, {"hydrogen_bonds_given_to_the_outer_waters": 9, "hydrogen_bonds_taken_from_them": 6, "ωB97M-V_charge_on_them_e": -0.06, "B3LYP-D4_bonds_to_the_centre_Å": {"OH": [1.972, 1.992, 2.069], "H₂O": [2.111, 2.129, 2.18]}, "ωB97M-V_chemical_potential_less_that_with_no_outer_waters_kJ_per_mol": -47.2}, {"hydrogen_bonds_given_to_the_outer_waters": 6, "hydrogen_bonds_taken_from_them": 6, "ωB97M-V_charge_on_them_e": -0.12, "B3LYP-D4_bonds_to_the_centre_Å": {"OH": [1.986, 1.992, 2.069], "H₂O": [2.105, 2.113, 2.155]}, "ωB97M-V_chemical_potential_less_that_with_no_outer_waters_kJ_per_mol": -50.3}], "the_first_cluster's_B3LYP-D4_atoms_Å": "Ru 0.000 0.000 0.000; O -1.244 1.557 0.718; O 0.221 -0.626 2.049; O -1.551 -1.237 -0.180; O 1.291 -1.365 -0.608; O 1.614 1.339 0.361; O -0.174 0.681 -1.960; H 2.294 0.907 0.928; H -0.089 -1.554 2.158; H -1.798 -1.418 -1.107; H -1.623 1.360 1.619; H 0.073 -0.066 -2.534; H 1.189 -1.525 -1.563; H 2.022 1.663 -0.483; H 1.179 -0.586 2.287; H -2.039 1.772 0.165; O -2.530 1.003 -2.919; H -1.573 0.947 -2.544; H -2.479 1.537 -3.725; O -3.556 1.958 -0.646; H -3.289 1.696 -1.568; H -3.926 2.851 -0.712; O 0.368 -1.870 -3.360; H -0.616 -1.927 -3.341; H 0.605 -1.766 -4.293; O -3.893 -0.433 0.879; H -4.022 0.400 0.383; H -3.030 -0.771 0.510; O 3.763 -2.719 2.017; H 2.943 -3.117 1.615; H 3.864 -3.154 2.878; O -2.578 0.870 2.951; H -3.128 1.636 3.234; H -3.155 0.348 2.344; O 2.898 -0.170 2.262; H 3.266 0.230 3.064; H 3.305 -1.076 2.194; O -4.047 3.104 3.756; H -4.945 2.892 4.057; H -4.180 3.715 3.014; O 1.565 -3.604 0.725; H 0.722 -3.647 1.216; H 1.460 -2.762 0.181; O -2.343 -1.717 -2.943; H -2.576 -0.766 -3.079; H -3.096 -2.234 -3.264; O -1.047 -3.029 1.686; H -1.833 -3.244 2.208; H -1.361 -2.462 0.920; O 2.029 2.092 -2.169; H 1.837 3.031 -2.305; H 1.134 1.623 -2.193"}], "run_times": ["a search by a learned potential (OrbMol-v2, with a cheap continuum), with single points by B3LYP-D4 in C-PCM water in PySCF, 5 runs (3 to 18 atoms): 18 to 158 s each on 8 vCPUs (AMD EPYC).", "relaxation of the likeliest forms by B3LYP-D4 in C-PCM water, in PySCF, 6 runs (13 to 16 atoms): 127 to 1,032 s each on 8 vCPUs (AMD EPYC, Intel Xeon).", "a search by a learned potential (OrbMol-v2, with a cheap continuum), with single points and forces by B3LYP-D4 in C-PCM water in PySCF, 4 runs (15 to 16 atoms): 123 to 174 s each on 8 vCPUs (AMD EPYC, Intel Xeon).", "relaxation of the likeliest forms by B3LYP-D4 in C-PCM water, in PySCF, 2 runs (3 to 12 atoms): 17 to 244 s each on 4 vCPUs (AMD EPYC, Intel Xeon).", "vibrations by B3LYP-D4 in C-PCM water, in PySCF, 3 runs (2 to 12 atoms): 5 to 330 s each on 4 vCPUs (AMD EPYC).", "def2-TZVPD single points in PySCF, in four functionals in SMD water, and in ωB97M-V also in C-PCM and a vacuum, 17 runs (2 to 16 atoms): 5 to 628 s each on 4 vCPUs (AMD EPYC, Intel Xeon).", "vibrations by B3LYP-D4 in C-PCM water, in PySCF, 3 runs (15 to 16 atoms): 199 to 301 s each on 16 vCPUs (AMD EPYC, Intel Xeon).", "a search of outer waters by a learned potential (OrbMol-v2, with a cheap continuum), 7 runs (48 to 52 atoms): 419 to 1,086 s each on 32 vCPUs (AMD EPYC, Intel Xeon).", "relaxation with outer waters by B3LYP-D4 in C-PCM water, in PySCF, 7 runs (48 to 52 atoms): 802 to 2,057 s each on 16 vCPUs (AMD EPYC, Intel Xeon).", "def2-TZVPD single points in PySCF, in three functionals in SMD water, 7 runs (48 to 52 atoms): 1,107 to 1,469 s each on 16 vCPUs (AMD EPYC, Intel Xeon).", "vibrations with outer waters by B3LYP-D4 in C-PCM water, in PySCF, 15 runs (51 to 52 atoms): 1,317 to 2,098 s each on 32 vCPUs (AMD EPYC, Intel Xeon).", "relaxation by B3LYP-D4 in C-PCM water, in PySCF (2 atoms): 17 s on 4 vCPUs (AMD EPYC)."]}